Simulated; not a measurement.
{"formula": "BaAg2S2", "space_group": "I4_1/amd", "property": "electric field gradients and quadrupole couplings", "method": {"name": "r²SCAN+rVV10", "program": "dft", "known_error": "In our tests on 74 crystals, 83 quadrupole couplings of various elements lay typically 10% from the measured ones, and within 25% four times in five, though small ones can be far off."}, "notes": ["The gradients are for atoms at rest. Vzz is the tensor's principal value of largest size. A coupling is the size of eQVzz/h, for the isotope's tabulated quadrupole moment Q (Stone, IAEA, INDC(NDS)-0833, 2021).", "The remaining notes are on the crystal's structure and ground state.", "r²SCAN+rVV10 puts Cu's and Ag's filled d levels too high, so such a compound's gap is typically 0.6 to 1.1 eV too narrow, and can close."], "caution": "The crystal's structure or ground state is in some doubt; see the notes after the results.", "structure": {"origin_choice": 2, "cell": {"a": 6.336, "c": 13.011}, "sites": [["Ag", "8c", 0, 0, 0], ["Ba", "4b", 0, 0.25, 0.375], ["S", "8e", 0, 0.25, 0.1359]], "relaxed_in": "r²SCAN+rVV10", "starting_structure": "a guess, made by putting other elements into another crystal's structure, and relaxing or resizing it with learned potentials"}, "values": {"sites": {"Ag": {"Vzz_1e21_V_per_m2": -21.2, "asymmetry": 0.18}, "Ba": {"Vzz_1e21_V_per_m2": 1.72, "asymmetry": 0.0, "isotope": "137Ba", "quadrupole_coupling_size_MHz": 9.83, "highest_NQR_line_MHz": 4.91}, "S": {"Vzz_1e21_V_per_m2": -7.14, "asymmetry": 0.23, "Vzz_axis": "at right angles to c", "isotope": "33S", "quadrupole_coupling_size_MHz": 12.0, "highest_NQR_line_MHz": 6.04}}}, "ground_state": {"method": "r²SCAN+rVV10", "program": "dft", "energy_above_hull_meV_per_atom": 15, "magnetic_order": "none"}, "notes_on_the_results": {"notes": ["By Löwdin's projections, S's p orbital along the axis of Vzz holds 1.70 electrons, and the two across it 1.59 each on average. These counts move charge from anions to cations, so they compare only between sites with like neighbours, and to about 0.03 electron. In our tests an imbalance of under 0.2 electron followed the gradient poorly.", "The remaining notes are on the crystal's structure and ground state.", "The crystal lies 15 meV per atom above another structure of this formula, one from our own calculations in space group R-3."]}, "run_times": {"this_property": ["r²SCAN+rVV10 single point with electric field gradients (10 atoms, 147 k-points): 14 s on 4 vCPUs (AMD EPYC).", "r²SCAN+rVV10 single point (10 atoms, 147 k-points): 16 s on 4 vCPUs (AMD EPYC).", "Together these used 2.0 vCPU-minutes."]}}